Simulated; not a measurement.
{"defect": "interstitial O", "place": "3.7 Å into the amorphous SiO₂ from interface 2, strained Si₀.₇₅Ge₀.₂₅(001) under SiO₂", "stack": "SiO₂ on strained Si₀.₇₅Ge₀.₂₅(001)", "series": ["interstitial O in a stack of SiO₂ on strained Si₀.₇₅Ge₀.₂₅(001), by its depth at interface 2, strained Si₀.₇₅Ge₀.₂₅(001) under SiO₂"], "model": "The clean cell has 208 atoms and is 10.9 × 10.9 Å in the plane. It repeats 18 Å of Si₀.₇₅Ge₀.₂₅ and 12 Å of amorphous SiO₂, with no vacuum. In the plane the Si₀.₇₅Ge₀.₂₅ has r²SCAN's lattice constant of Si (a = 5.444 Å). The alloy is ordered, but its atoms that bond to the film's anions are all Si, and so are those that bear H. Its band edges are those of a 16-atom cell of another order, which in r²SCAN lay within 0.06 eV (about 10% of the gap) of the mean of six random 64-atom ones. The film is one small, fully bonded network of about 2.2 g/cm³, which stands in for the glass. The channel's atoms with one, two and three bonds to O number 2, 5 and 2 at interface 1, and 2, 5 and 0 at interface 2. The cell has the bonds of a model of SiO₂ on Si(001). That is one of 48 networks that were annealed by switching bonds under a model of springs, with six H atoms on chosen sorts of site. The learned potential PET-MAD relaxed the lowest, and r²SCAN chose among eight for a low energy, a clean gap, a small field in the channel and a usual density. The cell was aged until 47 anneals and pushes with PET-MAD proposed nothing that r²SCAN put 0.01 eV lower. r²SCAN then relaxed its atoms and its period. A real interface has many local structures, and this is only one. The disorder of so small a cell leaves a built-in field of about 0.5 V/nm in the film, in HSE06, which shifts its levels with depth. The alloy's order has two planes of pure Si and two of half Ge in turn, which a trend with depth will follow. The three planes beside interface 2 have no Ge.", "method": "Plane-wave PAW DFT in our DFT code, with waves that fade out about a cutoff of 510 eV and end at 561, the one k-point (¼, ¼, ¼) and 0.01 eV of Gaussian smearing. The meta-GGA r²SCAN and the screened hybrid HSE06 each relaxed all the atoms, at a fixed lattice. The learned potential PET-MAD, which knows no charge, relaxed 76 starts near this site and proposed 32 forms. Rough neutral single points, and then the relaxed states' orbitals, suggested which charges could be stable with the Fermi level between about -1.6 and 2.5 eV on HSE06's scale below. No charge past ±4 was tried, nor past ±2 in a cell that differs from the clean one only by an O atom or an added H. r²SCAN relaxed the likeliest forms, and some that were built by rule, with the charge 0, −1 or −2. In each charge that it held, it also relaxed any new form among the lowest two that another learned potential found from those forms and 32 or more distortions. That search had two rounds, whose starts and forms are counted together, repeats included. The second had more and other distortions, and handed up to twice as many forms to r²SCAN. HSE06 relaxed the lowest of them and further starts, with the charge 0, −1 or −2. Each charge's lowest state was then solved again, in every functional, with a free spin and a search for lower electronic states. A charge counts only if it stays at the defect. Its periodic images are removed by this study's own solution of Komsa and Pasquarello's model, with a Gaussian charge and a fitted dipole between layers of calculated permittivity, lined up at the far atoms. As a check, HSE06 relaxed each state again in a cell of twice the area, without that search. A layer's band edges are calculated apart, in the same functional on a k-mesh, and lined up by the potential at its inner atoms. They are the bulk material's, and lack a thin layer's confinement, though a monolayer's are those of the lone sheet. A crystal's have r²SCAN's shift from spin–orbit coupling, which nothing else has, and a glass's lie in the tails of its bands. No energy has vibrations or temperature.", "known_errors": "Against 10 measured levels of dangling bonds at Si and SiC under SiO₂, HSE06 was 0.58 eV off on average (28% of the gap). That failed our check, as it did no better between like cases than predicting no change. On Si its +1/0 levels were on average 0.31 eV too low (28%), and its 0/−1 levels 0.13 eV too high (12%). On SiC those of a C adatom over a second-layer C, which may not be the measured centre, were 2.01 eV too high (62%). Against 46 measured levels of main-group defects in bulk crystals, placed in the middle of such stacks' channels, HSE06 gave a value for 43, and was 0.13 eV off on average (7% of the gap). That missed our marks, but beat predicting no change between like cases. Against 24 measured levels of transition metals placed likewise, HSE06 was 0.18 eV off on average (13% of the gap). That passed our check. Against 9 measured levels in insulators, which are less surely assigned, HSE06 gave a value for 7, and was 0.54 eV off on average (8% of the insulator's calculated gap), mostly too low. That missed our marks, but beat predicting no change between like cases. Against 36 measured valence offsets at insulators, HSE06 was 0.73 eV off on average (36% of their size), mostly too low. That missed our marks, but beat predicting no change between like cases. HSE06's isotropic hyperfine couplings were a median of 22% from 9 measured ones. That missed our marks, but beat predicting no change between like cases. A 4×4 k-mesh moved r²SCAN's formation energies of seven defects by up to 0.03 eV (about 1%) in a stack on Si that is 12 Å wide, and a Si vacancy's by 0.18 eV (about 5%) in one of 11 Å. The search for forms had one round unless the method says two, and it can miss a lower one, above all in a glass. After one round, a harder search put some charge over 0.1 eV lower in r²SCAN in 18 of 70 random defects, by 0.55 eV on average (19% of those formation energies) and up to 1.3. After two, a third round did so in 8 of 50 others, by 0.47 eV on average (23% of those formation energies) and up to 1.0. A state with fewer than two unpaired electrons had our DFT code's light search for lower electronic states, and its standard one lowered none of 180 such states. In 139 defects, VASP's r²SCAN levels on the same structures differed by 0.02 eV on average (0.8% of the first layer's HSE06 gap).", "notes": ["In HSE06's charge −2 the added atom has displaced one of the stack's own, which leaves O150 as the interstitial. ", "The defect may have further levels in its own layer's wider gap, since a charge whose orbital lies in the bands of Si₀.₇₅Ge₀.₂₅ can't be kept on it here.", "In charge −1 it lies 5.1 Å into the amorphous SiO₂ from interface 2, strained Si₀.₇₅Ge₀.₂₅(001) under SiO₂.", "At a level outside the gap of Si₀.₇₅Ge₀.₂₅, one of the two charges would in time give its carrier to those bands. It stays at the defect here, since this thin cell's gap is wider or its own atoms hold it."], "conventions": "Edges, levels and orbitals count from each functional's own valence edge of Si₀.₇₅Ge₀.₂₅, where that layer comes nearest to the defect. A formation energy has the Fermi level there, and exchanges atoms with O₂ molecules. Atoms keep their numbers in the clean stack. The near atoms' places count from the defect's centre, with z across the layers. Each is at its periodic image nearest that, so a bond may cross the cell's edge. An IAO charge is an atom's charge in our DFT code's intrinsic atomic orbitals. A distortion includes any shift of whole layers against each other, which so small a cell can exaggerate.", "band_edges_eV": {"HSE06": {"Si₀.₇₅Ge₀.₂₅": {"valence": 0.0, "conduction": 0.91}, "amorphous SiO₂": {"valence": -4.17, "conduction": 3.3}}, "HISS": {"Si₀.₇₅Ge₀.₂₅": {"valence": 0.0, "conduction": 1.17}, "amorphous SiO₂": {"valence": -4.69, "conduction": 3.85}}, "TASK": {"Si₀.₇₅Ge₀.₂₅": {"valence": 0.0, "conduction": 0.84}, "amorphous SiO₂": {"valence": -3.93, "conduction": 4.57}}, "r²SCAN": {"Si₀.₇₅Ge₀.₂₅": {"valence": 0.0, "conduction": 0.57}, "amorphous SiO₂": {"valence": -3.56, "conduction": 2.81}}, "G₀W₀ from HSE06, in the bulk crystal, on HSE06's scale, with no like correction to the defect's levels": {"known_error": "G₀W₀'s edges aren't shown to be better than the hybrids'. It has no vertex terms or vibrations, its gap of Si is 1.41 eV, or 26% over the 1.12 measured at room temperature, and a start from r²SCAN made seven crystals' gaps 6 to 15% narrower.", "Si₀.₇₅Ge₀.₂₅": {"valence": -0.55, "conduction": 0.63}}}, "lowest held charges as the Fermi level rises through the gap of Si₀.₇₅Ge₀.₂₅": {"HSE06": ["−1", "−2"], "HISS": ["0", "−1", "−2"], "TASK": ["−1", "−2"]}, "charge_transition_levels": [{"charges": "0/−1", "eV": {"HSE06": -0.14, "HISS": 0.03, "TASK": -0.91, "r²SCAN": -0.59}, "against Si₀.₇₅Ge₀.₂₅": {"under the valence edge": ["HSE06", "TASK", "r²SCAN"], "in the gap": ["HISS"]}, "in_HSE06": {"both_charges_can_be_the_lowest": true, "mass_weighted_distortion_angstrom_root_u": 15.1, "note": "The two charges differ in their bonds, so the distortion and any relaxation energy include that rebonding, which may have a barrier.", "from the edges of Si₀.₇₅Ge₀.₂₅, eV": {"over_valence": -0.14, "under_conduction": 1.05}, "from the edges of amorphous SiO₂, eV": {"over_valence": 4.03, "under_conduction": 3.44}, "eV in a cell of twice the area": -0.12}}, {"charges": "−1/−2", "eV": {"HSE06": 0.56, "HISS": 0.89, "TASK": 0.24}, "against Si₀.₇₅Ge₀.₂₅": {"in the gap": ["HSE06", "HISS", "TASK", "r²SCAN"]}, "in_HSE06": {"both_charges_can_be_the_lowest": true, "mass_weighted_distortion_angstrom_root_u": 9.2, "note": "The two charges differ in their bonds, so the distortion and any relaxation energy include that rebonding, which may have a barrier.", "from the edges of Si₀.₇₅Ge₀.₂₅, eV": {"over_valence": 0.56, "under_conduction": 0.35}, "from the edges of amorphous SiO₂, eV": {"over_valence": 4.73, "under_conduction": 2.74}, "eV in a cell of twice the area": 0.56}}], "U = E(q+1) + E(q−1) − 2E(q), in eV, by q": {"−1": {"HSE06": 0.7, "HISS": 0.85, "TASK": 1.15}}, "charge_states": [{"charge": "0", "formation_energy_eV": {"HSE06": 1.53, "HISS": 1.47, "r²SCAN": 1.47}, "in_HSE06": {"net_spin_moment_mu_B": 0, "atoms": [{"atom": "O209", "bonds_angstrom": {"O165": 1.451, "Si116": 1.648}, "bond_angles_degrees": [107.1], "iao_charge": -0.5}, {"atom": "Si116", "bonds_angstrom": {"O194": 1.593, "O186": 1.604, "O146": 1.622, "O209": 1.648}, "bond_angles_degrees": [99.8, 109.9, 110.2, 110.9, 111.4, 114.1], "iao_charge": 1.86, "iao_charge_in_the_clean_stack": 1.85}, {"atom": "O165", "bonds_angstrom": {"O209": 1.451, "Si136": 1.656}, "bond_angles_degrees": [98.6], "iao_charge": -0.5, "iao_charge_in_the_clean_stack": -0.92}], "new_bonds_angstrom": {"Si116–O209": 1.65, "O165–O209": 1.45}, "broken_bonds_angstrom": {"Si116–O165": 2.5}, "largest_move_of_a_host_atom_angstrom": {"within 5 Å": 0.65, "beyond": 0.54}, "included_correction_for_periodic_images_eV": 0.0, "near_atoms_angstrom": {"O209": [0.0, 0.0, 0.0], "O165": [0.17, -0.91, 1.12], "Si116": [-0.37, 1.48, 0.63], "Si136": [0.99, -2.11, 0.34], "O194": [-0.75, 2.25, -0.71], "O186": [-1.63, 1.36, 1.6], "O146": [0.89, 2.12, 1.42], "O150": [0.07, -2.71, -0.83], "O162": [2.41, -1.5, -0.17], "O182": [-1.92, -1.31, -1.91], "O207": [3.1, 0.7, 1.21], "Si139": [2.16, 1.5, 2.24], "Si141": [-1.2, -2.75, -1.83], "Si142": [3.61, -0.5, 0.27], "O156": [1.59, 0.48, 3.33], "O189": [1.22, -3.23, 1.46], "Si118": [-0.68, 3.5, -1.73]}}, "change of HSE06's formation energy in a cell of twice the area, eV": -0.02, "higher_forms_without_the_electronic_search": {"r²SCAN": [{"eV_higher": 0.2, "net_spin_moment_mu_B": 0, "new_bonds_angstrom": {"Si116–O209": 1.66, "O194–O209": 1.48}, "broken_bonds_angstrom": {"Si116–O194": 2.34}}, {"eV_higher": 0.24, "net_spin_moment_mu_B": 0, "new_bonds_angstrom": {"Si132–O209": 1.65, "O182–O209": 1.48}, "broken_bonds_angstrom": {"Si132–O182": 2.45}}, {"eV_higher": 0.43, "net_spin_moment_mu_B": 0, "new_bonds_angstrom": {"Si118–O209": 1.66, "O194–O209": 1.47}, "broken_bonds_angstrom": {"Si118–O194": 2.48}}]}}, {"charge": "−1", "formation_energy_eV": {"HSE06": 1.39, "HISS": 1.51, "r²SCAN": 0.89}, "in_HSE06": {"atoms": [{"atom": "O209", "bonds_angstrom": {"Si136": 1.677}, "iao_charge": -0.56}], "new_bonds_angstrom": {"Si136–O209": 1.68}, "largest_move_of_a_host_atom_angstrom": {"within 5 Å": 1.17, "beyond": 0.29}, "hirshfeld_spins": {"O209": 0.82}, "hyperfine_couplings_MHz": [{"atom": "O209", "isotope": "O-17", "isotropic": -48.6, "principal_values": [-319.8, 86.0, 88.1]}, {"atom": "O162", "isotope": "O-17", "isotropic": -33.0, "principal_values": [-66.7, -16.2, -16.2]}, {"atom": "Si136", "isotope": "Si-29", "isotropic": 37.8, "principal_values": [36.2, 38.3, 39.0]}, {"atom": "O150", "isotope": "O-17", "isotropic": -9.5, "principal_values": [-31.4, 1.5, 1.6]}], "localised_orbitals": [{"eV": -3.02, "spin": "up", "share_on_the_near_atoms": 0.65, "largest_shares": {"O209": 0.22, "O150": 0.18, "O162": 0.13}}, {"eV": -2.61, "spin": "down", "share_on_the_near_atoms": 0.66, "largest_shares": {"O209": 0.42, "O162": 0.1}}, {"eV": 1.74, "spin": "down", "filling": 0.0, "share_on_the_near_atoms": 0.98, "largest_shares": {"O209": 0.76}}], "included_correction_for_periodic_images_eV": 0.14, "near_atoms_angstrom": {"O165": [0.02, -0.51, 0.45], "Si116": [-0.17, 1.07, 0.59], "O194": [-0.5, 1.79, -0.83], "Si136": [0.92, -1.9, 0.12], "O146": [1.14, 1.82, 1.22], "O186": [-1.46, 1.4, 1.54], "O162": [2.41, -1.1, 0.48], "O150": [-0.4, -2.79, -0.51], "O209": [1.67, -2.1, -1.37], "O182": [-2.19, -1.56, -1.97], "O189": [1.12, -3.0, 1.38], "Si139": [2.31, 1.5, 2.28], "Si118": [-0.69, 3.18, -1.63], "Si141": [-1.37, -2.93, -1.75], "O156": [1.65, 0.47, 3.33], "Si142": [3.77, -0.34, 0.53], "O207": [3.64, 0.85, 1.63]}}, "change of HSE06's formation energy in a cell of twice the area, eV": 0.0, "higher_forms_without_the_electronic_search": {"HSE06": [{"eV_higher": 0.26, "new_bonds_angstrom": {"Si116–O209": 1.57, "Si136–O209": 1.73}, "broken_bonds_angstrom": {"Si116–O165": 3.55}}], "r²SCAN": [{"eV_higher": 0.2, "new_bonds_angstrom": {"Si116–O209": 1.58, "Si136–O209": 1.73}, "broken_bonds_angstrom": {"Si116–O165": 3.59}}, {"eV_higher": 0.31, "new_bonds_angstrom": {"Si116–O209": 1.6, "Si136–O209": 1.84}, "broken_bonds_angstrom": {"Si116–O165": 2.63}}, {"eV_higher": 0.63, "new_bonds_angstrom": {"Si132–O209": 1.65}}]}}, {"charge": "−2", "formation_energy_eV": {"HSE06": 1.96, "HISS": 2.4}, "in_HSE06": {"net_spin_moment_mu_B": 0, "atoms": [{"atom": "O209", "bonds_angstrom": {"Si136": 1.683, "Si141": 1.741}, "bond_angles_degrees": [95.9], "iao_charge": -0.94}], "new_bonds_angstrom": {"Si136–O209": 1.68, "Si141–O209": 1.74}, "largest_move_of_a_host_atom_angstrom": {"within 5 Å": 1.64, "beyond": 0.38}, "localised_orbitals": [{"eV": -1.73, "spin": "both", "share_on_the_near_atoms": 0.69, "largest_shares": {"O209": 0.24, "O162": 0.2, "O165": 0.1, "O149": 0.04}}, {"eV": -0.75, "spin": "both", "largest_shares": {"O150": 0.48, "O209": 0.27}}], "included_correction_for_periodic_images_eV": 0.55, "near_atoms_angstrom": {"O165": [0.28, -0.38, 0.65], "Si116": [-0.17, 1.14, 0.65], "O194": [-0.46, 1.78, -0.82], "Si136": [0.81, -1.91, 0.13], "O186": [-1.52, 1.37, 1.53], "O146": [1.03, 2.04, 1.35], "O150": [-0.76, -2.6, 0.11], "O162": [2.45, -1.31, -0.02], "O209": [0.77, -2.24, -1.52], "O182": [-1.88, -1.42, -1.88], "Si141": [-0.89, -2.74, -1.57], "O189": [1.33, -2.96, 1.39], "Si139": [2.27, 1.52, 2.24], "Si118": [-0.63, 3.17, -1.61], "Si142": [3.71, -0.47, 0.36], "O207": [3.39, 0.72, 1.44], "O156": [1.66, 0.54, 3.38]}}, "change of HSE06's formation energy in a cell of twice the area, eV": 0.0, "higher_forms_without_the_electronic_search": {"r²SCAN": [{"eV_higher": 0.14, "net_spin_moment_mu_B": 0, "new_bonds_angstrom": {"H115–O209": 1.05, "Si136–O209": 1.71, "Si141–O209": 1.91}, "broken_bonds_angstrom": {"O114–H115": 1.49}}, {"eV_higher": 0.2, "net_spin_moment_mu_B": 0, "new_bonds_angstrom": {"Si116–O209": 1.66, "Si136–O209": 1.76}}, {"eV_higher": 0.26, "net_spin_moment_mu_B": 0, "new_bonds_angstrom": {"Si116–O209": 1.66, "Si136–O209": 1.76}}]}}], "to_add_to_HSE06's_formation_energies_eV": {"with O from amorphous SiO₂ that is in equilibrium with the element Si": 4.29}, "agreement_of_the_functionals": {"formation_energies_of_one_sign": "3 of 3"}, "run_times": ["r²SCAN relaxation in our DFT code, 27 runs (208 to 209 atoms): 37 to 1,076 s each on 16 vCPUs (AMD EPYC, AMD EPYC 9755, Intel Xeon, Intel Xeon 6975P-C).", "search of the defect's forms with the learned potential PET-MAD, 2 runs (209 atoms): 428 to 435 s each on 16 vCPUs (AMD EPYC).", "r²SCAN single point with a search for lower states in our DFT code, 5 runs (208 to 209 atoms): 97 to 205 s each on 16 vCPUs (AMD EPYC).", "r²SCAN rough single points on the proposed forms in our DFT code, 6 runs (209 atoms): 53 to 143 s each on 16 vCPUs (AMD EPYC, Intel Xeon).", "relaxations with a learned potential, and not DFT, 6 runs (209 atoms): 6 to 11 s each on one shared H100.", "HSE06 relaxation in our DFT code, 6 runs (208 to 209 atoms): 221 to 833 s each on 16 vCPUs (AMD EPYC, Intel Xeon).", "HSE06 single point with a search for lower states in our DFT code (208 atoms): 34 s on one H100.", "HSE06 single point with a search for lower states in our DFT code, 3 runs (209 atoms): 540 to 793 s each on 32 vCPUs (AMD EPYC, Intel Xeon).", "HISS single point with a search for lower states in our DFT code, 3 runs (209 atoms): 578 to 1,092 s each on 32 vCPUs (AMD EPYC, Intel Xeon).", "HISS single point with a search for lower states in our DFT code (208 atoms): 58 s on one H200.", "TASK single point with a search for lower states in our DFT code, 4 runs (208 to 209 atoms): 89 to 129 s each on 16 vCPUs (AMD EPYC).", "HSE06 relaxation in our DFT code (416 atoms): 40 s on one H200.", "HSE06 relaxation in our DFT code, 2 runs (417 atoms): 549 to 1,967 s each on 32 vCPUs (AMD EPYC, Intel Xeon).", "HSE06 relaxation in our DFT code (417 atoms): 67 s on one H100."]}